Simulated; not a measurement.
{"formula": "SrAgGe2O6", "space_group": "C2/c", "property": "refractive index and optical absorption", "method": {"name": "r²SCAN by independent particles, moved to HSE06's gap, without excitons, local fields, phonons or spin–orbit coupling", "program": "dft", "known_error": "We have no test on magnets, and in our tests on 54 other crystals with direct gaps over 1.2 eV, it missed the refractive index measured below the gap by 3% on average."}, "notes": ["The onsets share the error of HSE06's gap. We have no test on such magnets, and in our tests on 44 magnetic insulators of 3d metals HSE06 missed the measured gap by 0.7 eV on average.", "The remaining notes are on the crystal's structure and ground state.", "r²SCAN can choose the wrong magnetic order, or give one to a crystal that really has none."], "caution": "Some of these results are doubtful; see the notes after them.", "values": {"refractive_index_at_long_wavelengths": 1.93, "electronic_permittivity": 3.72, "refractive_index_at_589_nm": 2.67, "refractive_index_at_589_nm_by_polarisation": {"at 14° from c": 2.22, "at 34° from a": 2.67, "along b": 3.11}, "birefringence_at_long_wavelengths": 0.195, "birefringence_at_589_nm": 0.888, "abbe_number": null, "onset_of_direct_absorption_at_1_per_μm_eV": 2.02, "onset_above_band_gap_eV": 0.05, "onset_of_direct_absorption_at_10_per_μm_eV": 2.07, "direct_absorption_at_589_nm_per_μm": 23, "efficiency_of_an_ideal_solar_cell_0.5_μm_thick_by_direct_absorption_percent": 18.9}, "structure": {"cell": {"a": 11.08, "b": 10.183, "c": 5.785, "beta": 110.58}, "sites": [["Ag", "4e", 0, 0.2261, 0.25], ["Sr", "4e", 0, 0.6108, 0.25], ["Ge", "8f", 0.2085, 0.0815, 0.6715], ["O", "8f", 0.1245, 0.2293, 0.6195], ["O", "8f", 0.1256, 0.4113, 0.1928], ["O", "8f", 0.1499, 0.0164, 0.3655]], "relaxed_in": "r²SCAN", "starting_structure": "a calculated one from the Alexandria database"}, "ground_state": {"method": "r²SCAN", "program": "dft", "energy_above_hull_meV_per_atom": 94, "magnetic_order": "antiferromagnetic"}, "notes_on_the_results": {"notes": ["Every transition is moved up by 1.23 eV, which makes the least direct gap 2.01 eV, as in HSE06. The band gap in HSE06 is 1.97 eV, and without phonons nothing is absorbed between the two.", "The transition across r²SCAN's least direct gap is forbidden or nearly so: its Kane energy 2|p|²/m is under 0.01 eV. No transition at that point up to 3.0 eV higher has a mean Kane energy of 1 eV. But absorption is strong just above that gap, so the transition across the least direct gap doesn't describe the edge.", "The polarisations' onsets lie close together: their spread, from where one reaches 1 per μm to where all do, is 0.03 eV.", "Up to 9 eV, the mean ε₂, smoothed by 0.1 eV, has peaks of 2.1 at 2.1 eV and 3.4 at 3.7 eV.", "Light of 589 nm lies above the direct gap, so the index there is the real part of a complex one, which we haven't tested and which can change fast with the wavelength. The mean index doesn't rise from 656 nm to 486, where it is 2.19 and 1.98, so it has no Abbe number.", "Sunlight (AM1.5G) offers 15.2 mA/cm² above the band gap of 1.97 eV, of which a film 500 nm thick on a mirror, with no reflection at its front, absorbs 12.3. With only the radiative loss of a perfect absorber with that gap, a film's efficiency would be 18.9%. That is as uncertain as the absorption near the edge.", "The shift exceeds the gap that it corrects, so the strength of the absorption near the edge is uncertain. Where that absorption is strong, the index is uncertain too, even at long wavelengths. In a magnet one shift for all transitions is crude, and those within an ion's own shell, which colour many such crystals, are missing.", "The remaining notes are on the crystal's structure and ground state.", "Without a U, the gap in r²SCAN of a compound with moments on an open d shell can be several times too narrow."]}, "run_times": {"this_property": ["HSE06 single point with band energies (40 atoms, 12 k-points, bands at 10 k-points, spin-polarised): 68 s on 32 vCPUs (AMD EPYC).", "r²SCAN single point with independent-particle optics (40 atoms, 72 k-points, 333 bands, k·p interpolation between the k-points, spin-polarised): 2.5 min on 16 vCPUs (AMD EPYC).", "r²SCAN single point with independent-particle optics (40 atoms, 72 k-points, 1 k-point for the optics, 72 empty bands, spin-polarised): 2.1 min on 16 vCPUs (AMD EPYC).", "Together these used 1.8 vCPU-hours."]}}